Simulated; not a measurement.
{"formula": "Al4SbAs3", "space_group": "P-43m", "property": "lattice thermal conductivity", "of": {"temperature_K": 600}, "method": {"name": "the phonons' Boltzmann equation with three-phonon, four-phonon and isotope scattering, and wave-like tunnelling between branches, on forces from r²SCAN+rVV10", "program": "The DFT code, phono3py 4.13 and FourPhonon 1.3, with our own scripts for the force constants", "known_error": "In our test of r²SCAN near 300 K on 44 crystals that are bonded in three dimensions, it lay typically 13% above single crystals' measured values and 50% above polycrystals', and one in ten was off by a factor of 2."}, "notes": ["The conductivity is the ordered model's. Scattering by disorder is left out, so the disordered alloy's may be several times lower, above all where it mixes unlike masses.", "The conductivity is a mean over directions, for the perfect lattice as it is at 0 K, whether or not that survives to this temperature.", "The force constants were fitted to the forces in 78 randomly displaced supercells, with Born charges found by perturbation theory with r²SCAN.", "The strongest bonds set the cubic forces' share, which says little of a loosely held atom.", "The carriers' medians are weighted by the heat that each mode carries, and that of the free path needn't be the product of the other two. These medians follow whichever modes still carry the heat, so more scattering can raise them.", "Branches are counted from the lowest at each wavevector.", "The phonons' mesh has 1,331 wavevectors, and a listed mode's share of the heat is that of all its equivalent wavevectors together. The modes nearest Γ also stand for the longer waves that the mesh misses, so their shares, and those of the lowest frequencies, depend on the mesh. The four-phonon rates are sampled at random, so the lifetime and share of a mode that is scattered mostly that way can be far off.", "Tunnelling between branches is in the conductivity, and is left out of the shares of the heat and of the medians. Tunnelling isn't calculated again for any figure in grains, with one isotope or without four-phonon scattering.", "The grains' walls are taken to scatter every phonon.", "Wavevectors q are in the reciprocal axes of the conventional cell.", "The values leave out spin–orbit coupling.", "The remaining notes are on the crystal's structure and ground state.", "Without spin–orbit coupling, a narrow gap in r²SCAN+rVV10 of a compound of Sb, Te, Hg or Tl can be too wide as well as too narrow.", "With spin–orbit coupling a gap in r²SCAN+rVV10 is usually too narrow, so it needn't be nearer the real one than the gap without."], "structure": {"cell": {"a": 5.79}, "sites": [["Al", "4e", 0.2591, 0.2591, 0.2591], ["Sb", "1a", 0, 0, 0], ["As", "3c", 0, 0.5, 0.5]], "relaxed_in": "r²SCAN+rVV10", "starting_structure": "an ordered model of a disordered alloy, made by putting other elements into a structure from the Materials Project or the Crystallography Open Database and relaxing it with the learned potential PET-OMat"}, "values": {"conductivity_W_per_m_K": 22, "isotopically_pure_conductivity_W_per_m_K": 22, "conductivity_in_100_nm_grains_W_per_m_K": 9.6, "lattice_thermal_diffusivity_mm2_per_s": 13, "isochoric_heat_capacity_MJ_per_m3_K": 1.66, "heat_carriers": {"median_free_path_nm": 170, "median_speed_km_per_s": 2.8, "median_lifetime_ps": 58, "percent_of_heat_capacity_that_carries_half_the_heat": 1.7}, "frequency_below_which_heat_is_carried_cm-1": {"50%": 62, "90%": 115}, "percent_of_heat_by_frequency_cm-1": {"0 to 20": 7, "20 to 40": 17, "40 to 60": 25, "60 to 80": 21, "80 to 100": 11, "100 to 120": 10, "120 to 140": 4, "over 140": 4}, "percent_of_heat_by_branch": {"1": 25, "2": 27, "3": 22, "4": 2, "5": 3, "6": 4, "7 to 24": 17}, "modes_that_carry_the_most_heat": [{"branch": 3, "at": "q = (1/11, 1/11, 0)", "equivalent_wavevectors": 12, "frequency_cm-1": 43, "speed_km_per_s": 5.5, "lifetime_ps": 130, "percent_of_heat": 5.6}, {"branch": 3, "at": "q = (1/11, 0, 0)", "equivalent_wavevectors": 6, "frequency_cm-1": 28, "speed_km_per_s": 5.2, "lifetime_ps": 180, "percent_of_heat": 4.1}, {"branch": 3, "at": "q = (2/11, 1/11, 0)", "equivalent_wavevectors": 24, "frequency_cm-1": 64, "speed_km_per_s": 4.9, "lifetime_ps": 61, "percent_of_heat": 3.3}, {"branch": 1, "at": "q = (2/11, 1/11, 0)", "equivalent_wavevectors": 24, "frequency_cm-1": 33, "speed_km_per_s": 3.2, "lifetime_ps": 120, "percent_of_heat": 2.9}, {"branch": 1, "at": "q = (1/11, 0, 0)", "equivalent_wavevectors": 6, "frequency_cm-1": 19, "speed_km_per_s": 3.5, "lifetime_ps": 250, "percent_of_heat": 2.5}, {"branch": 2, "at": "q = (1/11, 0, 0)", "equivalent_wavevectors": 6, "frequency_cm-1": 19, "speed_km_per_s": 3.5, "lifetime_ps": 250, "percent_of_heat": 2.5}, {"branch": 2, "at": "q = (2/11, 1/11, 0)", "equivalent_wavevectors": 24, "frequency_cm-1": 42, "speed_km_per_s": 3.3, "lifetime_ps": 86, "percent_of_heat": 2.1}, {"branch": 2, "at": "q = (3/11, 2/11, 1/11)", "equivalent_wavevectors": 48, "frequency_cm-1": 59, "speed_km_per_s": 3.1, "lifetime_ps": 55, "percent_of_heat": 2.1}], "heat_capacity_weighted_anharmonic_linewidth_percent_of_frequency": 0.71, "cubic_forces_at_classical_thermal_displacements_percent_of_harmonic": 24, "four_phonon_percent_of_heat_carrying_phonons_scattering": 27, "tunnelling_percent_of_conductivity": 1}, "ground_state": {"method": "r²SCAN+rVV10", "program": "dft", "energy_above_hull_meV_per_atom": 30, "magnetic_order": "none"}, "notes_on_the_results": {"notes": ["The conductivity would be 47% higher without four-phonon scattering, and unchanged in the relaxation-time approximation.", "Our own correction for the longest sound waves, which phono3py's mesh samples poorly, gives 9% of the conductivity.", "A separate calculation of its harmonic spectrum, by frozen waves, found no imaginary mode at its own wavevectors."]}, "run_times": {"this_property": ["Drawing of randomly displaced supercells: 1 s on 4 vCPUs (AMD EPYC).", "r²SCAN+rVV10 single point, 58 runs: from 5 s (40 atoms, 6 k-points) to 27 s (40 atoms, 2×2×2 k-mesh) on 16 vCPUs, summing to 8.7 min.", "r²SCAN+rVV10 single point, 24 runs: from 10 s (24 atoms, 2×2×2 k-mesh) to 15 s (24 atoms, 12 k-points) on 4 vCPUs (AMD EPYC), summing to 4.8 min.", "r²SCAN DFPT permittivity and Born charges with their ground state (8 atoms, 108 k-points, 500-point k-mesh for the density and further k-points of its own for the field's response): 38 s on 4 vCPUs (AMD EPYC).", "phono3py and FourPhonon, phonon Boltzmann transport with three-phonon scattering and randomly sampled four-phonon processes, after a fit of force constants to given forces (8 atoms, 1,331 three-phonon q-points): 63 s on 16 vCPUs (Intel Xeon).", "Together these used 3.0 vCPU-hours."]}}